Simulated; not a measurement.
{"property": "core-level binding energies and their shifts (XPS)", "surface": "fluorinated wurtzite ZnO(10-10), with 11.9 F per nm²", "species": "HfCl4 (hafnium tetrachloride), after a reaction on the surface. It is split into Cl3Hf (bonded to the surface's F, O and Zn) and Cl (bonded to the surface's Zn). Within the adsorbate 1 Hf–Cl bond opened. Within the slab 3 Zn–F bonds opened and 3 Zn–F and 1 Zn–O bonds formed.", "structure_from": "r²SCAN+rVV10 in our DFT code relaxed it, after a search with a learned potential. That search was for the whole adsorbate and met this product on the way, so other products may lie lower, and the barrier to it wasn't calculated. In that functional it lies at -3.17 eV from the clean slab and the free adsorbate.", "series": ["Core levels of the products of the adsorption of compounds of Hf on fluorinated wurtzite ZnO(10-10), with 11.9 F per nm², changing the ligands", "Core levels of the products of the adsorption of the compounds MCl4 on fluorinated wurtzite ZnO(10-10), with 11.9 F per nm², changing the central atom M", "Core levels of the products of the adsorption of HfCl4 on fluorinated crystalline oxides, changing the oxide", "Core levels of the products of the adsorption of HfCl4 on wurtzite ZnO(10-10), changing how the surface is ended"], "slab": "The slab was cut from the bulk crystal, with 4 bilayers, of which the lowest 2 are held. Some of the top layer's O were each exchanged for two F, at places that were sought with the learned potential PET-MAD and ranked in r²SCAN+rVV10. That layer is an oxyfluoride, with about a quarter of the F below the surface. Its back has the same ending, which is held too. Here its cell has 32 F, 64 Zn, 48 O, Hf and 4 Cl in all, on 1.34 nm², which makes 0.75 of the added species per nm². The clean face is metastable, as a rearranged form of a slab of 144 atoms lies about 1.6 eV lower in r²SCAN+rVV10.", "definition": "A binding energy is the energy that takes one electron out of that atom's core shell, with the other electrons relaxed and the nuclei held, as in the main line of an X-ray photoelectron spectrum (XPS). It counts from the clean face's vacuum level, with the substrate's own lines held where they are on the clean face, as spectra are aligned in practice. A measured spectrum counts from the sample's Fermi level, and so lies several eV lower, so it's the distances between the lines here, the substrate's included, that compare with one. A shift is this line less the other, so that a positive one is a higher binding energy. Its initial-state part is the change in the depth of the shell's Kohn–Sham level without a hole, and its final-state part is the rest, which is negative where the hole is better screened. Satellites, multiplets and vibrations are left out.", "method": "Plane-wave PAW DFT in VASP 6.6.1, in r²SCAN, HSE06 and PBEsol, all on that one structure, with a cutoff of 450 eV, real-space projectors, Gaussian smearing of 0.05 eV, the Γ point, and the Coulomb kernel cut off across the vacuum. The PAW files are F, Zn, O, Hf_sv_GW and Cl_GW. Each energy is the difference of two self-consistent total energies, with and without the hole (ΔSCF). The hole is spherical and has no spin, and the rest of the core is frozen. The runs have no spin. The electron leaves the slab. Our own classical correction turns the thin slab, with a hole in every cell, into a thick solid with one hole. It treats the hole as a charge in a layered dielectric (after Komsa and Pasquarello, Phys. Rev. Lett. 110, 095505, 2013), whose permittivity is the slab's own answer to a field in r²SCAN. With a hole the bands' fillings are held, with few or no empty bands, so VASP's warnings of too few bands and of their order are expected. The energy is minimised until a step gains under 3 meV, or for at most 16 steps (twice, if those still gain over 30), in PBEsol from the ground state's orbitals, and then in each other functional from the last one's. That aims at the state which grows out of the ground state, though where the hole pulls an empty level down, electrons can drift into it. Charges are Bader's, from critic2, and count the hole's own. They're only a rough guide to a shift, since a hole makes its atom's basin swell, and the border between two atoms of one element moves easily. So a species' gain of Bader electrons overstates what the hole draws from the slab, most of all where its atom is bonded to the surface. A bond here is a distance within about 0.4 Å of the sum of two covalent radii.", "scale": "The calculation gives only differences, so each functional is made to match one measured line of each element, which no shift depends on: Hf 4f7/2 at 14.2 eV from the Fermi level in hafnium (as given by the X-Ray Data Booklet), with HSE06 made to match r²SCAN on HfCl4 gas instead; Cl 2p3/2 at 207.39 eV in HCl gas (as given by Beach, 1985); O 1s at 539.9 eV in H2O gas (as given by Ozaki et al., 2016); Zn 2p3/2 at 1021.8 eV from the Fermi level in zinc (as given by the X-Ray Data Booklet), with HSE06 made to match r²SCAN on ZnMe2 gas instead; F 1s at 694.31 eV in HF gas (as given by Beach, 1985). ", "known_errors": "Our lab check was on OH, water and small molecules on oxides, half of them on TiO₂. r²SCAN missed 14 measured shifts between two lines of one element in one sample by 0.30 eV on average, or 11% of their mean size (HSE06 by 0.31 eV and PBEsol by 0.29 eV), and by 1.1 at most, and had the right sign in 14 of the 14 of 0.2 eV or more. It missed 4 distances between lines of unlike elements by 0.34 eV on average, or 0.16% (HSE06 by 0.26 eV and PBEsol by 0.53 eV), and by 0.5 at most. That met our own marks. It had no case like this one, with such a species on this sort of substrate, so these values' errors may be larger. A transition metal's own line in a compound is less sure: r²SCAN missed 6 measured shifts of Ti, Cr, Fe and Co between gases by 0.45 eV on average, or 18% (HSE06 by 0.30 eV). The scale of Hf and Zn is set in a metallic crystal, and carries over to other materials less well. On such scales r²SCAN's binding energies of gases were off from measurements by -0.1 to +0.1 eV for Sn, -1.2 to -0.3 eV for Ti, -1.1 to -0.3 eV for Cr, +0.3 to +0.4 eV for Fe and +0.2 to +0.9 eV for Co (at most 0.3%), and no other element was tested. A distance between such a line and another element's has that error too, and shifts between like compounds should be surer. On the molecules by which we chose the PAW files, r²SCAN's shifts differed on average from those of all-electron PySCF, whose whole core relaxes, by 0.04 eV for Hf (2%; 3 molecules; 0.25 eV in the final-state part alone), 0.09 eV for Cl (3%; 7 molecules; 0.03 eV in the final-state part alone), 0.03 eV for O (2%; 8 molecules; 0.05 eV in the final-state part alone), 0.14 eV for Zn (6%; 3 molecules; 0.29 eV in the final-state part alone) and 0.03 eV for F (3%; 8 molecules; 0.01 eV in the final-state part alone). In tests on a few insulators and semiconductors, a line moved by 0.03 eV on average and 0.16 at most with the holes twice as far apart, at the same coverage (21 holes, in PBEsol); by 0.03 eV on average and 0.10 at most with a thicker slab (9 holes, in PBEsol); by 0.01 eV on average and 0.08 at most with a finer k-mesh (15 holes, in PBEsol); by 0.03 eV on average and 0.13 at most with a cutoff of 600 eV and exact projectors (9 holes, in r²SCAN). Between our thin slabs of one compound, the distance of the substrate's own lines from each other varies by up to about 0.4 eV (0.7 in SrTiO₃). No shift of a surface species from a free molecule was checked against measurements, and such a one also has the error of the face's vacuum level. The lines are for this coverage, and include the field of the species in the other cells. In three PBEsol tests outside metals, a quarter of the coverage moved a line by 0.14 to 0.37 eV, or 14 to 27% of the species' change to the vacuum level. A line also depends on its structure: bonds 0.02 Å shorter moved one molecule's Hf 4f by 0.22 eV.", "not_calculated": "The lines of 7 further sorts of atom in or beside the species.", "substrate": {"about": "Its own lines are of a hole on one atom near the clean slab's middle, which is only 6 Å under its outermost atoms, moved by their initial-state shifts to the mean of that element's atoms there.", "binding_energy_eV": {"Zn 2p3/2": {"r²SCAN": 1027.9, "HSE06": 1028.14, "PBEsol": 1027.7}, "O 1s": {"r²SCAN": 537.17, "HSE06": 537.24, "PBEsol": 537.19}}, "standard_deviation_of_those_atoms'_levels_in_r²SCAN_eV": {"Zn": 0.08, "O": 0.09}, "electronic_permittivity_in_the_slab's_middle_in_r²SCAN": 4.3, "change_of_the_vacuum_level_from_the_clean_face's_in_r²SCAN_eV": -0.16}, "lines": [{"line": "Hf 4f7/2", "atom": "Hf1", "which_is": "Hf in Cl3Hf, bonded to 3 Cl, and to 2 F and O of the surface", "atoms_like_it_with_itself": 1, "bond_lengths_ang": {"Cl": [2.33, 2.43, 2.7], "surface F": [1.94, 2.09], "surface O": [2.1]}, "height_over_the_clean_face's_outermost_heavy_atom_ang": 0.3, "doubt": "Its energy was slow to settle, probably as electrons drifted into a level that the hole pulls down. So every functional's value may include some or all of that transfer, and a measured line may be split, or lie higher. ", "binding_energy_eV": {"r²SCAN": 24.15, "HSE06": 24.32, "PBEsol": 23.58}, "shifts": [{"from": "free HfCl4's Hf bonded to 4 Cl", "eV": {"r²SCAN": -0.12, "HSE06": 0.05, "PBEsol": -0.31}, "initial-state_part_in_r²SCAN_eV": 0.89, "final-state_part_in_r²SCAN_eV": -1.01}], "in_r²SCAN": {"bader_charge_without_and_with_the_hole_e": [2.57, 2.65], "species'_gain_of_bader_electrons_with_the_hole": 0.45, "correction_for_the_hole's_images_already_included_eV": 2.82}}, {"line": "Cl 2p3/2", "atom": "Cl2", "which_is": "Cl in Cl3Hf, bonded to Hf, and to Zn of the surface", "atoms_like_it_with_itself": 1, "bond_lengths_ang": {"Hf": [2.43], "surface Zn": [2.45]}, "height_over_the_clean_face's_outermost_heavy_atom_ang": 0.2, "binding_energy_eV": {"r²SCAN": 205.87, "HSE06": 206.01, "PBEsol": 205.72}, "shifts": [{"from": "free HfCl4's Cl bonded to Hf", "eV": {"r²SCAN": -0.26, "HSE06": -0.14, "PBEsol": -0.41}, "initial-state_part_in_r²SCAN_eV": 0.96, "final-state_part_in_r²SCAN_eV": -1.22}], "in_r²SCAN": {"bader_charge_without_and_with_the_hole_e": [-0.6, 0.07], "species'_gain_of_bader_electrons_with_the_hole": 0.22, "correction_for_the_hole's_images_already_included_eV": 2.78}}, {"line": "Cl 2p3/2", "atom": "Cl3", "which_is": "Cl in Cl3Hf, bonded to Hf, and to 2 Zn of the surface", "atoms_like_it_with_itself": 1, "bond_lengths_ang": {"Hf": [2.7], "surface Zn": [2.42, 2.49]}, "height_over_the_clean_face's_outermost_heavy_atom_ang": 0.4, "binding_energy_eV": {"r²SCAN": 206.02, "HSE06": 206.16, "PBEsol": 205.89}, "shifts": [{"from": "free HfCl4's Cl bonded to Hf", "eV": {"r²SCAN": -0.1, "HSE06": 0.01, "PBEsol": -0.25}, "initial-state_part_in_r²SCAN_eV": 1.24, "final-state_part_in_r²SCAN_eV": -1.34}], "in_r²SCAN": {"bader_charge_without_and_with_the_hole_e": [-0.62, 0.04], "species'_gain_of_bader_electrons_with_the_hole": 0.27, "correction_for_the_hole's_images_already_included_eV": 2.75}}, {"line": "Cl 2p3/2", "atom": "Cl4", "which_is": "Cl, bonded to 2 Zn of the surface", "atoms_like_it_with_itself": 1, "bond_lengths_ang": {"surface Zn": [2.26, 2.3]}, "height_over_the_clean_face's_outermost_heavy_atom_ang": 0.5, "binding_energy_eV": {"r²SCAN": 205.52, "HSE06": 205.63, "PBEsol": 205.45}, "shifts": [{"from": "free HfCl4's Cl bonded to Hf", "eV": {"r²SCAN": -0.61, "HSE06": -0.52, "PBEsol": -0.69}, "initial-state_part_in_r²SCAN_eV": 0.58, "final-state_part_in_r²SCAN_eV": -1.19}], "in_r²SCAN": {"bader_charge_without_and_with_the_hole_e": [-0.56, 0.1], "species'_gain_of_bader_electrons_with_the_hole": 0.3, "correction_for_the_hole's_images_already_included_eV": 2.74}}, {"line": "Cl 2p3/2", "atom": "Cl5", "which_is": "Cl in Cl3Hf, bonded to Hf", "atoms_like_it_with_itself": 1, "bond_lengths_ang": {"Hf": [2.33]}, "height_over_the_clean_face's_outermost_heavy_atom_ang": 2.6, "binding_energy_eV": {"r²SCAN": 205.11, "HSE06": 205.24, "PBEsol": 205.02}, "shifts": [{"from": "free HfCl4's Cl bonded to Hf", "eV": {"r²SCAN": -1.02, "HSE06": -0.91, "PBEsol": -1.12}, "initial-state_part_in_r²SCAN_eV": -0.01, "final-state_part_in_r²SCAN_eV": -1.01}], "in_r²SCAN": {"bader_charge_without_and_with_the_hole_e": [-0.6, 0.11], "species'_gain_of_bader_electrons_with_the_hole": 0.27, "correction_for_the_hole's_images_already_included_eV": 3.03}}, {"line": "O 1s", "atom": "O6", "which_is": "surface O bonded to 3 Zn, and to Hf of the species", "atoms_like_it_with_itself": 1, "bond_lengths_ang": {"Zn": [1.9, 1.95, 2.28], "species Hf": [2.1]}, "height_over_the_clean_face's_outermost_heavy_atom_ang": -1.7, "binding_energy_eV": {"r²SCAN": 537.5, "HSE06": 537.61, "PBEsol": 537.48}, "shifts": [{"from": "the substrate's own line", "eV": {"r²SCAN": 0.33, "HSE06": 0.36, "PBEsol": 0.28}, "initial-state_part_in_r²SCAN_eV": 0.1, "final-state_part_in_r²SCAN_eV": 0.23}], "in_r²SCAN": {"bader_charge_without_and_with_the_hole_e": [-1.26, -0.8], "correction_for_the_hole's_images_already_included_eV": 2.63}}, {"line": "Zn 2p3/2", "atom": "Zn7", "which_is": "surface Zn bonded to 2 F and O, and to Cl of the species", "atoms_like_it_with_itself": 1, "bond_lengths_ang": {"F": [1.87, 2.06], "O": [1.92], "species Cl": [2.49]}, "height_over_the_clean_face's_outermost_heavy_atom_ang": -1.4, "binding_energy_eV": {"r²SCAN": 1029.13, "HSE06": 1029.41, "PBEsol": 1028.8}, "shifts": [{"from": "the substrate's own line", "eV": {"r²SCAN": 1.23, "HSE06": 1.27, "PBEsol": 1.11}, "initial-state_part_in_r²SCAN_eV": 0.66, "final-state_part_in_r²SCAN_eV": 0.57}], "in_r²SCAN": {"bader_charge_without_and_with_the_hole_e": [1.38, 1.97], "correction_for_the_hole's_images_already_included_eV": 2.6}}, {"line": "F 1s", "atom": "F8", "which_is": "surface F bonded to Hf of the species", "atoms_like_it_with_itself": 1, "bond_lengths_ang": {"species Hf": [1.94]}, "height_over_the_clean_face's_outermost_heavy_atom_ang": 0.0, "binding_energy_eV": {"r²SCAN": 691.66, "HSE06": 691.72, "PBEsol": 691.47}, "in_r²SCAN": {"bader_charge_without_and_with_the_hole_e": [-0.73, 0.0], "correction_for_the_hole's_images_already_included_eV": 2.78}}, {"line": "Zn 2p3/2", "atom": "Zn9", "which_is": "surface Zn bonded to 3 F and O, and to Cl of the species", "atoms_like_it_with_itself": 1, "bond_lengths_ang": {"F": [1.94, 2.03, 2.03], "O": [2.09], "species Cl": [2.45]}, "height_over_the_clean_face's_outermost_heavy_atom_ang": -1.4, "binding_energy_eV": {"r²SCAN": 1028.35, "HSE06": 1028.57, "PBEsol": 1028.05}, "shifts": [{"from": "the substrate's own line", "eV": {"r²SCAN": 0.45, "HSE06": 0.44, "PBEsol": 0.35}, "initial-state_part_in_r²SCAN_eV": -0.33, "final-state_part_in_r²SCAN_eV": 0.78}], "in_r²SCAN": {"bader_charge_without_and_with_the_hole_e": [1.44, 2.04], "correction_for_the_hole's_images_already_included_eV": 2.62}}, {"line": "Zn 2p3/2", "atom": "Zn10", "which_is": "surface Zn bonded to 3 F and O, and to Cl of the species", "atoms_like_it_with_itself": 1, "bond_lengths_ang": {"F": [1.93, 2.07, 2.13], "O": [2.05], "species Cl": [2.3]}, "height_over_the_clean_face's_outermost_heavy_atom_ang": -1.4, "binding_energy_eV": {"r²SCAN": 1028.98, "HSE06": 1029.23, "PBEsol": 1028.66}, "shifts": [{"from": "the substrate's own line", "eV": {"r²SCAN": 1.08, "HSE06": 1.1, "PBEsol": 0.96}, "initial-state_part_in_r²SCAN_eV": 0.42, "final-state_part_in_r²SCAN_eV": 0.66}], "in_r²SCAN": {"bader_charge_without_and_with_the_hole_e": [1.38, 1.96], "correction_for_the_hole's_images_already_included_eV": 2.6}}], "agreement_of_the_functionals": {"shifts_whose_sign_they_agree_on": 7, "shifts_whose_sign_they_disagree_on": 0, "other_shifts_within_0.1_eV_of_zero_in_one_or_more": 2, "their_mean_span": "0.19 eV, or 34% of the shifts' mean size"}, "clean_face's_top_atoms'_binding_energies_in_r²SCAN_eV": ["F bonded to 2 Zn, 0.0 Å deep: 690.70", "Zn bonded to 2 O and 2 F, 1.2 Å deep: 1028.17", "O bonded to 3 Zn, 1.8 Å deep: 536.53", "F bonded to 3 Zn, 1.9 Å deep: 691.98", "Zn bonded to 3 F and O, 1.4 Å deep: 1028.73", "Zn bonded to 3 O and F, 2.6 Å deep: 1027.94", "O bonded to 4 Zn, 2.6 Å deep: 536.99", "F bonded to 2 Zn, 0.6 Å deep: 691.15"], "structure": {"about": "In Å, with z along the outward normal. The atoms with lines are numbered, and the rest of the species and the slab's nearest atoms follow.", "cell_ang": [[12.903, 0.0, 0.0], [0.0, 10.392, 0.0], [0.0, 0.0, 26.0]], "atoms": ["Hf1 0.00 0.00 0.00", "Cl2 -2.15 1.12 -0.08", "Cl3 1.99 -1.82 0.07", "Cl4 2.70 4.08 0.18", "Cl5 0.12 -0.23 2.32", "O6 0.51 -0.23 -2.03", "Zn7 3.73 -1.92 -1.71", "F8 0.94 1.68 -0.25", "Zn9 -2.69 2.90 -1.67", "Zn10 3.83 3.24 -1.64", "F 5.31 -2.25 -0.75", "Zn -0.97 0.21 -3.13", "O 2.38 -2.49 -2.94", "F 5.56 2.77 -0.92", "F -4.01 3.49 -0.38", "Zn 1.91 0.88 -2.81", "F -2.70 4.43 -3.00", "F -0.91 3.79 -1.24", "O 2.13 2.81 -2.70", "F 3.69 0.09 -2.15", "F 3.93 5.17 -2.41", "O -4.36 2.46 -2.83", "F -1.07 -1.71 -0.57", "F 4.94 2.51 -3.32", "F -1.29 2.16 -3.23", "Zn 1.00 3.89 -1.29", "Zn 0.68 -2.49 -1.85", "F 5.26 -2.68 -3.24", "F -0.89 -2.47 -3.17", "F -2.74 -0.38 -2.52", "Zn -5.58 3.37 -1.50", "O 2.09 0.18 -4.68", "Zn -4.52 0.57 -2.96", "Zn 2.23 -4.43 -3.08"]}, "run_times": ["the ground state of a slab in VASP, in PBEsol and then r²SCAN and then HSE06, with its answer to a field (149 atoms): 7,419 s on 16 vCPUs (AMD EPYC).", "a core hole of a slab in VASP, in PBEsol and then r²SCAN and then HSE06, 10 runs (149 atoms): 3,728 to 5,463 s each on 16 vCPUs (AMD EPYC, Intel Xeon)."]}